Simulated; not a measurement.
{"formula": "Sr3CaGe2", "space_group": "Ibam", "property": "phonon spectrum", "method": {"name": "harmonic phonons by finite displacements in r²SCAN", "program": "Our DFT code for the forces and phonopy 4.13 for the interpolation, with our own scripts for the force constants and sums", "known_error": "In our tests of r²SCAN, 11 of 136 crystals with a measured structure had an imaginary mode, and in 7 crystals whose lowest mode was at 20i to 73i cm⁻¹, VASP's lay within 9 cm⁻¹ of it."}, "notes": ["The force constants are from frozen waves at 5 distinct wavevectors, on a superlattice that is at least 14 Å across.", "The LO–TO splitting is from Born charges and ε∞ found by perturbation theory in our DFT code with r²SCAN.", "The zone's boundary is listed only where a wave doubles the cell.", "The dispersion's lines are in the reciprocal axes of the conventional cell, and run from Γ up to the wave that doubles the primitive cell. A point with * is interpolated, which is least sure for the lowest branches, and can make a real mode imaginary. At ζ = 0 the longitudinal modes have their shift for that direction.", "A negative frequency is an imaginary one.", "Wavevectors q are in the reciprocal axes of the conventional cell. After ≡ comes the shortest equivalent one."], "caution": "Some of these results are doubtful; see the notes after them.", "values": {"has_imaginary_modes": true, "most_imaginary_frequency_cm-1": -24, "most_imaginary_at": "q = (0, 0, 1) ≡ (0, 1, 0)", "highest_frequency_cm-1": 234, "optical_frequencies_at_gamma_cm-1": [34, 43, 50, 52, 53, 67, 70, 74, 84, 92, 93, 94, 100, 102, 103, 108, 114, 115, 123, 131, 132, 144, 152, 155, 156, 156, 163, 165, 171, 184, 195, 202, 230], "frequencies_at_zone_boundary_cm-1": {"q = (0, 0, 1) ≡ (0, 1, 0)": [-24, 18, 31, 38, 43, 47, 73, 78, 83, 84, 85, 89, 91, 95, 98, 100, 101, 101, 102, 105, 108, 111, 127, 134, 135, 135, 144, 146, 166, 166, 171, 183, 184, 207, 211, 234], "q = (1/2, 1/2, 0)": [13, 23, 30, 39, 54, 55, 58, 61, 72, 80, 81, 82, 91, 96, 100, 102, 107, 108, 108, 116, 119, 120, 126, 130, 139, 147, 156, 161, 164, 165, 167, 171, 173, 196, 206, 234], "q = (0, 1/2, 1/2)": [39, 39, 45, 45, 53, 53, 65, 65, 71, 71, 90, 90, 93, 93, 99, 99, 104, 104, 110, 110, 117, 117, 134, 134, 141, 141, 146, 146, 159, 159, 184, 184, 198, 198, 206, 206], "q = (1/2, 0, 1/2)": [49, 49, 51, 51, 53, 53, 62, 62, 72, 72, 77, 77, 81, 81, 95, 95, 111, 111, 119, 119, 123, 123, 135, 135, 143, 143, 151, 151, 159, 159, 181, 181, 197, 197, 202, 202]}, "dispersion_cm-1": {"(ζ, 0, 0)": {"ζ = 0": [0, 0, 0, 34, 43, 52, 53, 60, 67, 70, 74, 92, 92, 93, 94, 100, 102, 103, 108, 114, 115, 123, 131, 132, 152, 155, 156, 156, 163, 163, 165, 171, 184, 195, 207, 230], "ζ = 1/2*": [-8, 30, 30, 42, 50, 55, 58, 63, 72, 76, 84, 84, 85, 96, 97, 105, 108, 111, 111, 114, 119, 122, 124, 130, 141, 150, 151, 156, 164, 166, 170, 171, 173, 198, 205, 233], "ζ = 11/12*": [-24, 19, 32, 35, 43, 49, 73, 78, 82, 84, 85, 88, 92, 93, 98, 99, 102, 102, 102, 107, 110, 111, 127, 130, 135, 139, 144, 147, 166, 166, 171, 182, 184, 207, 211, 234], "ζ = 1": [-24, 18, 31, 38, 43, 47, 73, 78, 83, 84, 85, 89, 91, 95, 98, 100, 101, 101, 102, 105, 108, 111, 127, 134, 135, 135, 144, 146, 166, 166, 171, 183, 184, 207, 211, 234]}, "(0, ζ, 0)": {"ζ = 0": [0, 0, 0, 34, 43, 50, 52, 53, 67, 70, 74, 84, 92, 93, 94, 100, 102, 103, 108, 114, 115, 123, 131, 132, 144, 155, 156, 156, 163, 165, 171, 179, 184, 200, 202, 230], "ζ = 1/2*": [12, 16, 25, 31, 40, 45, 54, 71, 74, 76, 83, 86, 92, 93, 96, 100, 101, 103, 103, 110, 113, 124, 125, 133, 142, 146, 147, 149, 165, 166, 171, 182, 184, 204, 207, 232], "ζ = 1": [-24, 18, 31, 38, 43, 47, 73, 78, 83, 84, 85, 89, 91, 95, 98, 100, 101, 101, 102, 105, 108, 111, 127, 134, 135, 135, 144, 146, 166, 166, 171, 183, 184, 207, 211, 234]}, "(0, 0, ζ)": {"ζ = 0": [0, 0, 0, 43, 50, 52, 53, 67, 67, 70, 74, 84, 92, 93, 94, 102, 103, 107, 108, 114, 115, 123, 131, 132, 144, 152, 155, 156, 156, 163, 171, 181, 184, 195, 202, 230], "ζ = 1/2*": [37, 40, 47, 48, 53, 53, 63, 65, 70, 73, 80, 90, 95, 96, 99, 100, 103, 106, 108, 113, 116, 118, 132, 136, 140, 144, 145, 146, 149, 167, 182, 184, 200, 201, 201, 206], "ζ = 1": [-24, 18, 31, 38, 43, 47, 73, 78, 83, 84, 85, 89, 91, 95, 98, 100, 101, 101, 102, 105, 108, 111, 127, 134, 135, 135, 144, 146, 166, 166, 171, 183, 184, 207, 211, 234]}}, "density_of_states": {"bin_width_cm-1": 20, "percent_of_modes": [1, 6, 11, 11, 14, 15, 9, 12, 8, 7, 4, 2], "percent_imaginary": 0.3}, "mean_frequency_cm-1": null, "zero_point_energy_meV_per_atom": null, "vibrational_entropy_J_per_K_mol_atoms": null, "isochoric_heat_capacity_J_per_K_mol_atoms": null}, "structure": {"cell": {"a": 7.453, "b": 15.444, "c": 7.129}, "sites": [["Sr", "4a", 0, 0, 0.25], ["Sr", "8j", 0.1928, 0.3107, 0], ["Ca", "4b", 0.5, 0, 0.25], ["Ge", "8j", 0.2313, 0.6135, 0]], "relaxed_in": "r²SCAN", "starting_structure": "a calculated one from the Alexandria database"}, "ground_state": {"method": "r²SCAN", "program": "our DFT code", "energy_above_hull_meV_per_atom": 68, "magnetic_order": "none"}, "notes_on_the_results": {"notes": ["There are imaginary modes at 1 of the 5 wavevectors that were calculated. The lowest calculated mode is 24i cm⁻¹ at the zone-boundary point q = (0, 0, 1) ≡ (0, 1, 0). It has 85% of its kinetic energy on Sr, and moves the atoms mostly along c. Sr moves furthest. So the crystal would probably distort at 0 K, unless zero-point motion prevents it. Heat can make such a structure stable, which harmonic phonons can't show.", "The optical frequencies at Γ are without the shift of the longitudinal modes, which takes none above the highest.", "The sums over the modes don't count as values, since they need every mode to be real. With every imaginary mode, which is 0.3% of all, taken as a real one of the same size, the sums over the zone give a mean frequency of 113 cm⁻¹, a zero-point energy of 21.1 meV per atom, and at 298 K an entropy of 43.6 and a heat capacity of 24.2 J/(K·mol of atoms).", "The remaining notes are on the crystal's structure and ground state.", "At its size, the gap in r²SCAN is typically 20 to 40% too narrow, by our tests, and can be under half the real one."]}, "run_times": {"this_property": ["Our DFT code, r²SCAN single point (12 atoms, 128 k-points): 34 s on 4 vCPUs (Intel Xeon).", "Our DFT code, r²SCAN single point, 48 runs: from 14 s (12 atoms, 128 k-points) to 1.9 min (24 atoms, 64 k-points) on 16 vCPUs, summing to 36 min.", "Our DFT code, r²SCAN DFPT permittivity and Born charges with their ground state (12 atoms, 96 k-points, 384-point k-mesh for the density and further k-points of its own for the field's response): 98 s on 16 vCPUs (AMD EPYC).", "phonopy, phonon spectrum and thermal properties from given force constants (12 atoms): 6 s on 4 vCPUs (Intel Xeon).", "phonopy, phonon density of states from given force constants (12 atoms): 3 s on 4 vCPUs (Intel Xeon).", "phonopy, phonon dispersion from given force constants (12 atoms): 1 s on 4 vCPUs (Intel Xeon).", "Together these used 10 vCPU-hours."]}}